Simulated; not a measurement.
{"formula": "La2TeS2", "space_group": "P-3m1", "property": "spin–orbit splittings at the band edges", "method": {"name": "r²SCAN with spin–orbit coupling", "program": "dft", "known_error": "In our tests on 11 semiconductors with no atom heavier than tellurium, r²SCAN's split-off energies were typically 5% under the measured ones (in Carrier and Wei, arXiv:cond-mat/0403409), while its gaps are usually too narrow, and its spin splittings have had only one test against measurement (Sakano et al., arXiv:1205.3005)."}, "notes": ["The bands, and so the gap, were made self-consistent with spin–orbit coupling, with no atom moved.", "The crystal has an inversion, which with time reversal keeps every level twofold, so no band's spins are split.", "The remaining notes are on the crystal's structure and ground state.", "The gap in r²SCAN+rVV10 is typically 20 to 30% too narrow, by our tests."], "caution": "Some of these results are doubtful; see the notes after them.", "structure": {"cell": {"a": 4.72, "c": 7.802}, "sites": [["La", "2d", "1/3", "2/3", 0.2658], ["Te", "1a", 0, 0, 0], ["S", "2d", "1/3", "2/3", 0.6365]], "relaxed_in": "r²SCAN+rVV10", "starting_structure": "a guess, made by putting other elements into another crystal's structure, and relaxing or resizing it with learned potentials"}, "values": {"r²SCAN_gap_without_the_coupling_eV": 2.16, "r²SCAN_gap_with_the_coupling_eV": 2.08, "valence_top_at": "Γ", "conduction_bottom_at": "K", "valence_spin_splitting_meV": 0, "valence_spin_splitting_coefficient_α_eV_Å": 0, "conduction_spin_splitting_meV": 0, "conduction_spin_splitting_coefficient_α_eV_Å": 0}, "ground_state": {"method": "r²SCAN+rVV10", "program": "dft", "energy_above_hull_meV_per_atom": 0, "magnetic_order": "none"}, "notes_on_the_results": {"notes": ["Without the coupling, the valence edge at Γ has three levels within 332 meV. With it, the second pair of levels there lies 205 meV lower than the first, and the third 711 meV lower. The closest fit to one threefold level has a split-off energy of 558 meV. That doesn't count as a value, since levels so far apart may be unrelated, and fit by chance.", "Without the coupling, the conduction edge isn't a threefold level that lies clear of the other bands, so it gets no split-off energy."]}, "run_times": {"this_property": ["r²SCAN single point, 2 runs (5 atoms): 5 s (75 k-points) and 9 s (288 k-points) on 4 vCPUs (AMD EPYC).", "r²SCAN single point with band energies, 2 runs (5 atoms, 75 k-points): 6 s (bands at 7 k-points) and 8 s (bands at 69 k-points) on 4 vCPUs (AMD EPYC).", "r²SCAN+SOC single point with band energies (5 atoms, 75 k-points, with a search for the band edges over many further k-points): 4 s on 16 vCPUs (AMD EPYC).", "Together these used 2.9 vCPU-minutes."]}}